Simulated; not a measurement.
{"series": "Loss of a proton from Cd(II) with 1 × L, at a net charge of 0", "what_changes": "the ligand L", "about": "These values are gathered from the members' own records, and the series may have further members that aren't given here. A pair of members is compared in the methods that have both. The methods disagree on it if two put it in opposite orders, each by more than any stated margin, and it's otherwise too close to tell if one is within that margin. Signs are counted likewise. A percentage is null where the mean size is within the margin. Agreement between methods doesn't show that they're right.", "quantities": [{"quantity": "pKa, with 12 outer waters", "methods_and_checks": ["Single points in def2-TZVPD and SMD water, with any CCSD(T) in a local approximation (DLPNO) and near its basis limit, on B3LYP-D4's structures and vibrations of the lowest forms that a learned potential proposed, at 25 °C. Any CCSD(T) has ωB97M-V's outer waters. All methods share their arrangements, which scatter by about 6 kJ/mol a solute, so small differences between members may be chance. Against 183 pKa values of complexes and oxoacids that were measured, or follow from measured constants, ωB97M-V's values with 12 outer waters were 1.6 powers of ten off on average (26% of their mean size), with a mean error of −0.3. The other methods' average misses were: PBE0-D3(BJ) 2.2, r²SCAN-D4 2.6, CCSD(T) 2.1 (on 81). Between like-charged cases that differ only in the ion or the ligand, the 1548 changes were off by 55% of their measured mean size, and 90% of the 1221 of a power of ten or more had the right sign. Within one oxidation state, the 563 changes were off by 80% of their measured mean size, and 85% of the 362 of a power of ten or more had the right sign. The check of ωB97M-V, whose marks were 2 powers of ten, 50% and 85%, was missed. "], "members": [{"member": "1-hydroxyethane-1,1-diphosphonate", "note": "[Cd(C₂H₆O₇P₂)(H₂O)₄] ⇌ [Cd(C₂H₅O₇P₂)(H₂O)₄]⁻ + H⁺.", "ωB97M-V": 5.5, "PBE0-D3(BJ)": 4.9, "r²SCAN-D4": 4.7}, {"member": "L-tartrate", "note": "[Cd(C₄H₄O₆)(H₂O)₅] ⇌ [Cd(C₄H₄O₆)(OH)(H₂O)₂]⁻ + 2 H₂O + H⁺.", "ωB97M-V": 9.3, "PBE0-D3(BJ)": 5.8, "r²SCAN-D4": 6.4}, {"member": "catecholate", "note": "[Cd(C₆H₄O₂)(H₂O)₃] ⇌ [Cd(C₆H₄O₂)(OH)(H₂O)₂]⁻ + H⁺.", "ωB97M-V": 10.1, "PBE0-D3(BJ)": 9.4, "r²SCAN-D4": 8.8}, {"member": "citrate", "note": "[Cd(C₆H₆O₇)(H₂O)₃] + 2 H₂O ⇌ [Cd(C₆H₅O₇)(H₂O)₅]⁻ + H⁺.", "ωB97M-V": 1.5, "PBE0-D3(BJ)": 4.6, "r²SCAN-D4": 1.3}, {"member": "malonate", "note": "[Cd(C₃H₂O₄)(H₂O)₆] ⇌ [Cd(C₃H₂O₄)(OH)(H₂O)₄]⁻ + H₂O + H⁺.", "ωB97M-V": 8.0, "PBE0-D3(BJ)": 5.8, "r²SCAN-D4": 6.2}, {"member": "oxalate", "note": "[Cd(C₂O₄)(H₂O)₄] ⇌ [Cd(C₂O₄)(OH)(H₂O)₃]⁻ + H⁺.", "ωB97M-V": 10.2, "PBE0-D3(BJ)": 10.1, "r²SCAN-D4": 8.9}, {"member": "sulfate", "note": "[Cd(SO₄)(H₂O)₅] ⇌ [Cd(SO₄)(OH)(H₂O)₃]⁻ + H₂O + H⁺.", "ωB97M-V": 12.3, "PBE0-D3(BJ)": 10.1, "r²SCAN-D4": 9.9, "CCSD(T)": 11.7}], "agreement": {"margin": 0.5, "all methods": {"on_each_member's_sign": {"agree": 7, "disagree": 0}, "on_each_pair's_order": {"agree": 17, "disagree": 0, "too_close_to_tell": 4}}, "PBE0-D3(BJ) against ωB97M-V": {"on_each_member's_sign": {"agree": 7, "disagree": 0}, "on_each_pair's_order": {"agree": 17, "disagree": 0, "too_close_to_tell": 4}, "mean_difference": -0.886, "mean_absolute_difference_as_percent_of_the_mean_size": 21.8, "mean_absolute_difference_in_changes_between_members_as_percent_of_their_mean_size": 58.3}, "r²SCAN-D4 against ωB97M-V": {"on_each_member's_sign": {"agree": 7, "disagree": 0}, "on_each_pair's_order": {"agree": 19, "disagree": 0, "too_close_to_tell": 2}, "mean_difference": -1.53, "mean_absolute_difference_as_percent_of_the_mean_size": 18.8, "mean_absolute_difference_in_changes_between_members_as_percent_of_their_mean_size": 26.9}}}, {"quantity": "pKa, with no outer waters", "methods_and_checks": ["Single points in def2-TZVPD and SMD water, with any CCSD(T) in a local approximation (DLPNO) and near its basis limit, on B3LYP-D4's structures and vibrations of the lowest forms that a learned potential proposed, at 25 °C. Each species' form was chosen by ωB97M-V, allowing for outer waters, and so needn't be its lowest without them, or in another method. Against 184 pKa values of complexes and oxoacids that were measured, or follow from measured constants, ωB97M-V's values with no outer waters were 3.7 powers of ten off on average (61% of their mean size), with a mean error of −1.6. The other methods' average misses were: PBE0-D3(BJ) 3.7, r²SCAN-D4 3.6, LC-ωPBE-D3(BJ) 3.8, CCSD(T) 4.3 (on 98). Between like-charged cases that differ only in the ion or the ligand, the 1583 changes were off by 91% of their measured mean size, and 87% of the 1256 of a power of ten or more had the right sign. Within one oxidation state, the 564 changes were off by 118% of their measured mean size, and 85% of the 363 of a power of ten or more had the right sign. The check of ωB97M-V, whose marks were 2 powers of ten, 50% and 85%, was missed. "], "members": [{"member": "1-hydroxyethane-1,1-diphosphonate", "note": "[Cd(C₂H₆O₇P₂)(H₂O)₄] ⇌ [Cd(C₂H₅O₇P₂)(H₂O)₄]⁻ + H⁺.", "ωB97M-V": 5.3, "PBE0-D3(BJ)": 7.9, "r²SCAN-D4": 6.5, "LC-ωPBE-D3(BJ)": 7.9}, {"member": "L-tartrate", "note": "[Cd(C₄H₄O₆)(H₂O)₅] ⇌ [Cd(C₄H₄O₆)(OH)(H₂O)₂]⁻ + 2 H₂O + H⁺.", "ωB97M-V": 8.8, "PBE0-D3(BJ)": 10.6, "r²SCAN-D4": 10.9, "LC-ωPBE-D3(BJ)": 10.0}, {"member": "catecholate", "note": "[Cd(C₆H₄O₂)(H₂O)₃] ⇌ [Cd(C₆H₄O₂)(OH)(H₂O)]⁻ + H₂O + H⁺.", "ωB97M-V": 10.4, "PBE0-D3(BJ)": 11.9, "r²SCAN-D4": 11.4, "LC-ωPBE-D3(BJ)": 12.3, "CCSD(T)": 12.3}, {"member": "citrate", "note": "[Cd(C₆H₆O₇)(H₂O)₃] + 2 H₂O ⇌ [Cd(C₆H₅O₇)(H₂O)₅]⁻ + H⁺.", "ωB97M-V": 5.7, "PBE0-D3(BJ)": 9.3, "r²SCAN-D4": 6.0, "LC-ωPBE-D3(BJ)": 10.7}, {"member": "malonate", "note": "[Cd(C₃H₂O₄)(H₂O)₆] ⇌ [Cd(C₃H₂O₄)(OH)(H₂O)₃]⁻ + 2 H₂O + H⁺.", "ωB97M-V": 9.1, "PBE0-D3(BJ)": 10.4, "r²SCAN-D4": 11.2, "LC-ωPBE-D3(BJ)": 10.0}, {"member": "oxalate", "note": "[Cd(C₂O₄)(H₂O)₄] ⇌ [Cd(C₂O₄)(OH)(H₂O)₂]⁻ + H₂O + H⁺.", "ωB97M-V": 9.2, "PBE0-D3(BJ)": 11.2, "r²SCAN-D4": 10.8, "LC-ωPBE-D3(BJ)": 11.3, "CCSD(T)": 10.7}, {"member": "sulfate", "note": "[Cd(SO₄)(H₂O)₅] ⇌ [Cd(SO₄)(OH)(H₂O)₃]⁻ + H₂O + H⁺.", "ωB97M-V": 10.4, "PBE0-D3(BJ)": 12.4, "r²SCAN-D4": 12.0, "LC-ωPBE-D3(BJ)": 12.5, "CCSD(T)": 11.5}], "agreement": {"margin": 0.5, "all methods": {"on_each_member's_sign": {"agree": 7, "disagree": 0}, "on_each_pair's_order": {"agree": 12, "disagree": 3, "too_close_to_tell": 6}}, "PBE0-D3(BJ) against ωB97M-V": {"on_each_member's_sign": {"agree": 7, "disagree": 0}, "on_each_pair's_order": {"agree": 16, "disagree": 0, "too_close_to_tell": 5}, "mean_difference": 2.11, "mean_absolute_difference_as_percent_of_the_mean_size": 25.1, "mean_absolute_difference_in_changes_between_members_as_percent_of_their_mean_size": 37.1}, "r²SCAN-D4 against ωB97M-V": {"on_each_member's_sign": {"agree": 7, "disagree": 0}, "on_each_pair's_order": {"agree": 14, "disagree": 0, "too_close_to_tell": 7}, "mean_difference": 1.41, "mean_absolute_difference_as_percent_of_the_mean_size": 16.8, "mean_absolute_difference_in_changes_between_members_as_percent_of_their_mean_size": 31.9}, "LC-ωPBE-D3(BJ) against ωB97M-V": {"on_each_member's_sign": {"agree": 7, "disagree": 0}, "on_each_pair's_order": {"agree": 14, "disagree": 2, "too_close_to_tell": 5}, "mean_difference": 2.26, "mean_absolute_difference_as_percent_of_the_mean_size": 26.8, "mean_absolute_difference_in_changes_between_members_as_percent_of_their_mean_size": 61.0}, "CCSD(T) against ωB97M-V": {"on_each_member's_sign": {"agree": 3, "disagree": 0}, "on_each_pair's_order": {"agree": 2, "disagree": 0, "too_close_to_tell": 1}, "mean_difference": 1.5, "mean_absolute_difference_as_percent_of_the_mean_size": 15.0, "mean_absolute_difference_in_changes_between_members_as_percent_of_their_mean_size": 66.7}}}]}